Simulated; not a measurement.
{"formula": "PdAg2Au8", "space_group": "C2/m", "property": "electric field gradients and quadrupole couplings", "method": {"name": "r²SCAN", "program": "dft", "known_error": "These runs use's own PAW data, which differ from the ground state's."}, "notes": ["The gradients are for atoms at rest. Vzz is the tensor's principal value of largest size. A coupling is the size of eQVzz/h, for the isotope's tabulated quadrupole moment Q (Stone, IAEA, INDC(NDS)-0833, 2021). A site's number counts its element's sites in the structure's order.", "Spin–orbit coupling is left out, which can move the gradients at and beside Au. In our tests it moved some heavy elements' by next to nothing, and Bi's in Bi₂Se₃ by over half."], "caution": "Some of these results are doubtful; see the notes after them.", "structure": {"cell": {"a": 14.754, "b": 4.107, "c": 6.462, "beta": 104.92}, "sites": [["Pd", "2a", 0, 0, 0], ["Ag", "4i", 0.2731, 0, 0.3636], ["Au", "4i", 0.091, 0, 0.4501], ["Au", "4i", 0.1804, 0, 0.9078], ["Au", "4i", 0.3641, 0, 0.8201], ["Au", "4i", 0.4552, 0, 0.2709]], "relaxed_in": "r²SCAN", "starting_structure": "a calculated one from the Alexandria database"}, "values": {"sites": {"Pd": {"Vzz_1e21_V_per_m2": null}, "Ag": {"Vzz_1e21_V_per_m2": -1.03, "asymmetry": 0.42}, "Au1": {"Vzz_1e21_V_per_m2": -2.96, "asymmetry": 0.92, "Vzz_axis": "at 18° to its shortest bond (to Pd)", "isotope": "197Au", "quadrupole_coupling_size_MHz": 39.1, "highest_NQR_line_MHz": 22.1}, "Au2": {"Vzz_1e21_V_per_m2": -2.47, "asymmetry": 0.41, "Vzz_axis": "along a", "isotope": "197Au", "quadrupole_coupling_size_MHz": 32.6, "highest_NQR_line_MHz": 16.8}, "Au3": {"Vzz_1e21_V_per_m2": 2.18, "asymmetry": 0.06, "Vzz_axis": "at 17° to its shortest bond (to Au)", "isotope": "197Au", "quadrupole_coupling_size_MHz": 28.8, "highest_NQR_line_MHz": 14.4}, "Au4": {"Vzz_1e21_V_per_m2": 1.49, "asymmetry": 0.89, "Vzz_axis": "at 18° to its shortest bond (to Au)", "isotope": "197Au", "quadrupole_coupling_size_MHz": 19.7, "highest_NQR_line_MHz": 11.1}}}, "ground_state": {"method": "r²SCAN", "program": "dft", "energy_above_hull_meV_per_atom": 3, "magnetic_order": "none"}, "notes_on_the_results": {"notes": ["In 10²¹ V/m², Vzz comes out as +0.4 (asymmetry 0.66) at Pd. That isn't given as a value, since it changes much with the k-points.", "At Au1, a coarser mesh of k-points changes the gradient by 6%.", "At Au2, a coarser mesh of k-points changes the gradient by 7%.", "At Au3, a coarser mesh of k-points changes the gradient by 11%.", "At Au4, a coarser mesh of k-points changes the gradient by 17%.", "By Löwdin's projections in the DFT code, Au1's d orbitals hold 9.78 electrons, and dxy + dx²−y² − (dxz + dyz)/2 − dz² is 0.00, with z along the axis of Vzz; Au2's d orbitals hold 9.78 electrons, and dxy + dx²−y² − (dxz + dyz)/2 − dz² is 0.00, with z along the axis of Vzz; Au3's d orbitals hold 9.78 electrons, and dxy + dx²−y² − (dxz + dyz)/2 − dz² is −0.01, with z along the axis of Vzz. These counts move charge from anions to cations, so they compare only between sites with like neighbours, and to about 0.03 electron. A positive imbalance makes Vzz more positive, but uneven p orbitals, which aren't counted, often outweigh it.", "The gradient at Au1, Au2, Au3 and Au4 is less sure than the known error says. Those of linear gold(I) were 11 to 38% too small, and those of square-planar gold(III) up to 1.9 mm/s off, most of all where the measured one is near zero.", "At Ag, a coarser mesh of k-points may change the gradient by up to a quarter, or by 0.04 × 10²¹ V/m² where it is small.", "Where the asymmetry is near 1, Vzz's sign and axis say little."]}, "run_times": {"this_property": ["r²SCAN single point with electric field gradients (11 atoms, 1,080 k-points): 30 s on 16 vCPUs (Intel Xeon).", "r²SCAN single point with electric field gradients on a coarser k-mesh as a check (11 atoms, 450 k-points): 72 s on 4 vCPUs (Intel Xeon).", "r²SCAN single point (11 atoms, 450 k-points): 25 s on 16 vCPUs (AMD EPYC).", "Together these used 19 vCPU-minutes."]}}